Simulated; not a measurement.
{"formula": "Ca2RhPtGe4", "space_group": "Amm2", "property": "relaxed structure and formation energy", "method": {"name": "r²SCAN", "program": "dft", "known_error": "On alloys and other crystals with few anions or none in our tests, it missed measured formation enthalpies by 0.05 eV per atom and volumes by 1.5% on average. Its competing phases and elements may have used any of our builds. Put on one zero, their energies agreed within 0.13 meV per atom in nine of ten, but about one magnetic run in fifty ended in another state."}, "notes": ["A learned potential took the relaxation's first steps, and DFT finished it. No distortion of lower symmetry was looked for, except any that an order of spins or orbitals brings, so the crystal may be unstable against one.", "The values with spin–orbit coupling rest on a further run, with no atom moved. All the others leave it out.", "The hull is built from a list of measured and predicted phases of these elements, in the same method. Most of those were relaxed by a learned potential and then loosely by DFT, which in a few left the potential's cell as it was.", "In our tests the cohesive energies of 22 transition metals missed by 0.4 eV per atom on average, and a compound carries its elements' errors in proportion.", "The states at the Fermi level are averaged over about 0.1 eV.", "A label such as Ca1 counts that element's sites, in the structure's order.", "The formation energy is relative to fcc Ca, fcc Rh, fcc Pt and diamond Ge.", "Our list of phases has no other structure of this formula, so none was compared."], "values": {"formation_energy_eV_per_atom": -0.693, "energy_above_hull_meV_per_atom": 80, "cohesive_energy_eV_per_atom": 4.54, "band_gap_eV": 0.0, "states_at_fermi_level_per_eV_per_atom": 0.35, "unenhanced_sommerfeld_coefficient_mJ_per_K2_per_mol_of_atoms": 0.83, "density_g_per_cm3": 7.23, "volume_Å3_per_atom": 19.19, "magnetic_order": "none", "formation_energy_with_spin_orbit_eV_per_atom": -0.687, "band_gap_with_spin_orbit_eV": 0.0, "states_at_fermi_level_with_spin_orbit_per_eV_per_atom": 0.35, "dimensions_of_bonding": 3, "is_polar": true, "nearest_neighbours_Å": {"Rh–Ge": 2.54, "Pt–Ge": 2.58, "Ca–Pt": 2.96, "Ca–Rh": 2.96}, "neighbours": {"Ca1": "3 Rh (1 at 2.96 and 2 at 3.19 Å), 10 Ge (4 at 3.03, 2 at 3.34 and 4 at 3.39 Å), 2 Pt at 3.74 Å and 2 Ca at 3.76 Å", "Ca2": "3 Pt (1 at 2.96 and 2 at 3.18 Å), 10 Ge (4 at 3.06, 2 at 3.31 and 4 at 3.46 Å), 2 Rh at 3.74 Å and 2 Ca at 3.76 Å", "Rh": "6 Ge (2 at 2.54 and 4 at 2.55 Å) and 3 Ca (1 at 2.96 and 2 at 3.19 Å)", "Pt": "6 Ge (4 at 2.58 and 2 at 2.63 Å) and 3 Ca (1 at 2.96 and 2 at 3.18 Å)", "Ge1": "2 Rh at 2.55 Å, 1 Pt at 2.63 Å, 1 Ge at 2.71 Å and 5 Ca (2 at 3.06, 1 at 3.34 and 2 at 3.39 Å) [3 more Ge at 3.08 to 3.27 Å]", "Ge2": "1 Rh at 2.54 Å, 2 Pt at 2.58 Å, 3 Ge (1 at 2.84 and 2 at 3.08 Å) and 5 Ca (2 at 3.03, 1 at 3.31 and 2 at 3.46 Å) [1 more Ge at 3.27 Å]"}, "lowest_mixture_of_other_formulas": [{"formula": "Ca2PtGe3", "space_group": "P6/mmm", "share_of_atoms": 0.375, "formation_energy_eV_per_atom": -0.817, "structure_is_from": "OQMD"}, {"formula": "CaRh2Ge2", "space_group": "I4/mmm", "share_of_atoms": 0.312, "formation_energy_eV_per_atom": -0.867, "structure_is_from": "the Materials Project"}, {"formula": "CaPtGe2", "space_group": "Immm", "share_of_atoms": 0.25, "formation_energy_eV_per_atom": -0.787, "structure_is_from": "the Materials Project"}, {"formula": "Ge", "share_of_atoms": 0.062}], "energy_above_that_mixture_meV_per_atom": 80}, "structure": {"cell": {"a": 6.894, "b": 4.141, "c": 10.755}, "sites": [["Ca", "2a", 0, 0, 0], ["Ca", "2b", 0.5, 0, 0.1397], ["Rh", "2a", 0, 0, 0.2748], ["Pt", "2b", 0.5, 0, 0.864], ["Ge", "4c", 0.1963, 0, 0.7157], ["Ge", "4c", 0.2938, 0, 0.4179]], "relaxed_in": "r²SCAN", "before_relaxation": {"source": "a calculated one from the Open Quantum Materials Database", "space_group": "Amm2", "cell": {"a": 6.986, "b": 4.174, "c": 10.73}, "sites": [["Ca", "2a", 0, 0, 0], ["Ca", "2b", 0.5, 0, 0.1392], ["Rh", "2a", 0, 0, 0.2757], ["Pt", "2b", 0.5, 0, 0.8624], ["Ge", "4c", 0.1968, 0, 0.715], ["Ge", "4c", 0.2938, 0, 0.4192]]}}, "notes_on_the_results": {"notes": ["No lower state came from starting with parallel or opposed spins."]}, "run_times": {"relaxation_and_ground_state": ["The learned potential PET-MAD, first guess at the structure, which DFT may not use (8 atoms): 8 s on 4 vCPUs (AMD EPYC).", "r²SCAN single point, 7 runs (8 atoms): from 23 s (72 k-points, spin-polarised) to 58 s (576 k-points) on 4 vCPUs (Intel Xeon), summing to 3.9 min.", "r²SCAN single point, 4 runs (16 atoms, spin-polarised, light settings): from 24 s (120 k-points) to 55 s (150 k-points) on 16 vCPUs (Intel Xeon), summing to 2.7 min.", "r²SCAN relaxation, 2 runs (8 atoms): 23 s (240 k-points, 8 steps) and 32 s (576 k-points, 5 steps) on 16 vCPUs (Intel Xeon).", "r²SCAN single point with band energies (8 atoms, 300 k-points, bands at 244 k-points): 14 s on 16 vCPUs (Intel Xeon).", "r²SCAN single point with density of states (8 atoms, 144 k-points, 1,152-point k-mesh for the density of states): 24 s on 16 vCPUs (Intel Xeon).", "r²SCAN+SOC single point with density of states (8 atoms, 144 k-points, 1,152-point k-mesh for the density of states): 64 s on 16 vCPUs (Intel Xeon).", "Together these used 1.7 vCPU-hours."]}}